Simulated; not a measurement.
{"formula": "GdWO4Br", "space_group": "P-1", "property": "refractive index and optical absorption", "method": {"name": "r²SCAN by independent particles, moved to HSE06's gap, without excitons, local fields, phonons or spin–orbit coupling", "program": "dft", "known_error": "We have no test on magnets, and in our tests on 54 other crystals with direct gaps over 1.2 eV, it missed the refractive index measured below the gap by 3% on average."}, "notes": ["In a magnet one shift for all transitions is crude, and those within an ion's own shell, which colour many such crystals, are missing. If p, d or f levels of W form a band edge, spin–orbit coupling mixes them, which can brighten a weak or forbidden transition, though not one that parity forbids, and can shrink the spread between polarisations. r²SCAN misplaces the f levels of Gd, so the transitions from or to them are unreliable.", "The onsets share the error of HSE06's gap. In our tests on 25 oxides of early transition metals to which it gave 2 to 4 eV, HSE06 missed the measured gap, mostly an edge of absorption, by 0.4 eV on average, and was usually too wide.", "Coordinates of k are in the reciprocal axes of the conventional cell.", "The remaining notes are on the crystal's structure and ground state.", "The gap in r²SCAN is typically 20 to 30% too narrow, by our tests.", "r²SCAN can choose the wrong magnetic order, or give one to a crystal that really has none."], "caution": "Some of these results are doubtful; see the notes after them.", "structure": {"cell": {"a": 6.968, "b": 7.311, "c": 11.032, "alpha": 104.19, "beta": 107.91, "gamma": 93.75}, "sites": [["Gd", "2i", 0.1185, 0.3432, 0.2332], ["Gd", "2i", 0.1573, 0.1157, 0.7318], ["W", "2i", 0.2274, 0.8147, 0.133], ["W", "2i", 0.2694, 0.5904, 0.6261], ["O", "2i", 0.099, 0.013, 0.1803], ["O", "2i", 0.1316, 0.6425, 0.1985], ["O", "2i", 0.1577, 0.7871, 0.7007], ["O", "2i", 0.1606, 0.7323, 0.9592], ["O", "2i", 0.164, 0.5065, 0.4503], ["O", "2i", 0.2231, 0.4081, 0.6981], ["O", "2i", 0.4654, 0.3488, 0.332], ["O", "2i", 0.5054, 0.1241, 0.7944], ["Br", "2i", 0.2395, 0.0004, 0.4799], ["Br", "2i", 0.313, 0.2841, 0.0201]], "relaxed_in": "r²SCAN", "starting_structure": "a calculated one from the Materials Project"}, "values": {"refractive_index_at_long_wavelengths": 1.95, "electronic_permittivity": 3.82, "refractive_index_at_589_nm": 2.0, "refractive_index_at_589_nm_by_polarisation": {"at 8° from b": 1.93, "at 12° from a": 2.01, "nearly perpendicular to the ab plane": 2.05}, "birefringence_at_long_wavelengths": 0.114, "birefringence_at_589_nm": 0.125, "abbe_number": 32, "onset_of_direct_absorption_at_1_per_μm_eV": 4.13, "onset_above_band_gap_eV": 0.46, "onset_of_direct_absorption_at_10_per_μm_eV": 5.14, "direct_absorption_at_589_nm_per_μm": 0, "efficiency_of_an_ideal_solar_cell_0.5_μm_thick_by_direct_absorption_percent": 0.0}, "ground_state": {"method": "r²SCAN", "program": "dft", "energy_above_hull_meV_per_atom": 0, "magnetic_order": "ferrimagnetic", "kind_of_order_is_decided_in_this_method": false}, "notes_on_the_results": {"notes": ["Every transition is moved up by 0.92 eV, which makes the least direct gap 3.96 eV, as in HSE06. The band gap in HSE06 is 3.67 eV, and without a phonon or the flip of a spin nothing is absorbed between the two.", "The transition across r²SCAN's least direct gap, at the zone-boundary point k = (0, 0.5, −0.5), is forbidden or nearly so: its Kane energy 2|p|²/m is under 0.01 eV. The first transition at that point whose mean Kane energy is 1 eV or more lies 2.12 eV higher.", "Some polarisation reaches 1 per μm at 4.10 eV, but from 4.32 to 4.63 eV none does, and only at 4.71 eV do they all. The first polarisation lies at 35° from a and the last at 34° from b, 76° apart. In between, the strongest absorption falls back to 0.71 per μm, at 4.58 eV.", "Up to 11 eV, the mean ε₂, smoothed by 0.1 eV, has peaks of 5.3 at 7.0 eV and 4.9 at 8.6 eV.", "A weaker band lies below the main absorption, and the onset at 1 per μm may be either's.", "The remaining notes are on the crystal's structure and ground state.", "The magnetic order is undecided, since the lowest states are too close to rank with confidence. Its opposed Gd moments are equal, as in an antiferromagnet, and it counts as ferrimagnetic only because no symmetry relates their sites."]}, "run_times": {"this_property": ["HSE06 single point with band energies (28 atoms, 18 k-points, bands at 6 k-points, spin-polarised): 64 s on 32 vCPUs (AMD EPYC).", "r²SCAN single point with independent-particle optics, 2 runs (28 atoms, 84 k-points, spin-polarised): 2.4 min (1 k-point for the optics, 117 empty bands) and 24 min (169 empty bands, k·p interpolation between the k-points) on 16 vCPUs (AMD EPYC).", "Together these used 7.7 vCPU-hours."]}}